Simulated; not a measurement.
{"formula": "SrIr4In2Ge4", "space_group": "I-42m", "property": "electric field gradients and quadrupole couplings", "method": {"name": "r²SCAN", "program": "dft", "known_error": "These runs use's own PAW data, which differ from the ground state's."}, "notes": ["The gradients are for atoms at rest. Vzz is the tensor's principal value of largest size. A coupling is the size of eQVzz/h, for the isotope's tabulated quadrupole moment Q (Stone, IAEA, INDC(NDS)-0833, 2021).", "Spin–orbit coupling is left out, which can move the gradients at and beside Ir and In. In our tests it moved some heavy elements' by next to nothing, and Bi's in Bi₂Se₃ by over half.", "The remaining notes are on the crystal's structure and ground state.", "In an intermetallic compound, boride, carbide or silicide of a transition metal, the gap in r²SCAN can be too wide as well as too narrow."], "structure": {"cell": {"a": 6.957, "c": 8.74}, "sites": [["Sr", "2a", 0, 0, 0], ["Ir", "8i", 0.1573, 0.1573, 0.3969], ["In", "4c", 0, 0.5, 0], ["Ge", "8i", 0.1832, 0.1832, 0.6931]], "relaxed_in": "r²SCAN", "starting_structure": "a calculated one, made by putting other elements into a structure from the Materials Project or the Crystallography Open Database and relaxing it with the learned potential PET-OMat"}, "values": {"sites": {"Sr": {"Vzz_1e21_V_per_m2": 1.92, "asymmetry": 0.0, "isotope": "87Sr", "quadrupole_coupling_size_MHz": 14.2, "highest_NQR_line_MHz": 2.36}, "Ir": {"Vzz_1e21_V_per_m2": -16.0, "asymmetry": 0.11, "Vzz_axis": "at 14° to its shortest bond (to Ge)", "isotope": "191Ir", "quadrupole_coupling_size_MHz": 317, "highest_NQR_line_MHz": 159}, "In": {"Vzz_1e21_V_per_m2": -22.3, "asymmetry": 0.52, "isotope": "115In", "quadrupole_coupling_size_MHz": 417, "highest_NQR_line_MHz": 67.9}, "Ge": {"Vzz_1e21_V_per_m2": -19.3, "asymmetry": 0.11, "isotope": "73Ge", "quadrupole_coupling_size_MHz": 91.3, "highest_NQR_line_MHz": 15.2}}}, "ground_state": {"method": "r²SCAN", "program": "dft", "energy_above_hull_meV_per_atom": 0, "magnetic_order": "none"}, "notes_on_the_results": {"notes": ["Among the atoms of Ir, Vzz lies along 4 different directions.", "By Löwdin's projections in the DFT code, Ir's d orbitals hold 8.09 electrons, and dxy + dx²−y² − (dxz + dyz)/2 − dz² is 0.00, with z along the axis of Vzz. These counts move charge from anions to cations, so they compare only between sites with like neighbours, and to about 0.03 electron. A positive imbalance makes Vzz more positive, but uneven p orbitals, which aren't counted, often outweigh it.", "The gradient at Ir is less sure than the known error says."]}, "run_times": {"this_property": ["r²SCAN single point with electric field gradients (11 atoms, 192 k-points): 46 s on 4 vCPUs (Intel Xeon).", "r²SCAN single point (11 atoms, 192 k-points): 22 s on 4 vCPUs (AMD EPYC).", "Together these used 4.5 vCPU-minutes."]}}